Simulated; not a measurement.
{"formula": "Bi6WO12", "space_group": "R-3", "property": "point defect", "of": {"defect": "interstitial Bi"}, "method": {"name": "HSE06 supercell at one k-point, with the atoms held where r²SCAN+rVV10 left them after a search in PBEsol, and corrected for its size", "program": "VASP 6.6.1, with our DFT code for the band gap and the permittivities, and pydefect 0.10.1 for the correction"}, "notes": ["Charges from +3 to −1 were calculated, in a supercell of 76 atoms whose images lie 10.4 Å apart. There, at one mean-value k-point, away from Γ, VASP relaxed 19 defect structures with PBEsol, and then, with r²SCAN+rVV10, the best at each charge that the defect held. A relaxation stops, often at its first step in the second functional, once it is predicted to gain under 4 meV more in the first or 8 meV in the second, and that gain is counted. One that runs out of steps may have up to 50 meV left. The size correction (after Kumagai and Oba) uses a static permittivity of 37 to 82 by axis.", "The search stops at a charge of +3, though the defect has more electrons to lose. So a level may be missing where the Fermi level is low.", "Only its likeliest places were calculated, so a lower one may have been missed. Only the nearest neighbours are listed, so longer bonds may be left out.", "In such a compound of Bi and W, HSE06's gap may be too wide as well as too narrow, and the levels' depths err with it.", "The remaining notes are on the crystal's structure and ground state.", "Without spin–orbit coupling, a wide gap in r²SCAN+rVV10 of an oxide of Bi is typically within about 10% of the measured edge of absorption.", "With spin–orbit coupling a gap in r²SCAN+rVV10 is usually too narrow, so it needn't be nearer the real one than the gap without."], "caution": "Some of these results are doubtful; see the notes after them.", "values": {"host_band_gap_eV": 3.33, "stable_charges": null, "transition_levels": [{"charges": "+3/+1", "above_valence_band_eV": 2.02, "below_conduction_band_eV": 1.31}, {"charges": "+1/-1", "above_valence_band_eV": 2.36, "below_conduction_band_eV": 0.97}]}, "structure": {"cell": {"a": 10.357, "c": 9.315}, "sites": [["Bi", "18f", 0.0474, 0.2407, 0.6582], ["W", "3a", 0, 0, 0], ["O", "18f", 0.0423, 0.1704, 0.8835], ["O", "18f", 0.0398, 0.2012, 0.3869]], "relaxed_in": "r²SCAN+rVV10", "starting_structure": "a calculated one from the Alexandria database"}, "ground_state": {"method": "r²SCAN+rVV10", "program": "our DFT code", "energy_above_hull_meV_per_atom": 16, "magnetic_order": "none"}, "notes_on_the_results": {"notes": ["VASP then ran HSE06 on five of the defect's structures and on the perfect cell, with the atoms held. Those are the states that were stable in r²SCAN or might become so, and the hybrid hasn't tested any other charge. The valence-band top is the perfect cell's highest level, moved by r²SCAN's step from its k-point to the true top, and the gap of 3.3 eV is HSE06's by our DFT code. These values leave out spin–orbit coupling, which narrows the ground state's gap by 0.53 eV.", "The study in r²SCAN has these doubts. A separate search, for the crystal's doping limits, found this defect lower, with a formation energy at the valence-band top of −3.48 eV at a charge of +5. So which charges are stable isn't settled, nor is any level or energy that this undercuts. The hybrid ran only on its structures, so a level beside a charge of +5 isn't settled here either.", "As the Fermi level rises through the gap, the defect's charge seems to go from +3 to +1, then −1. (+3/+1) lies 2.02 eV above the valence-band top and 1.31 eV below the conduction-band bottom. It takes more than one electron at once (negative U), and there the charge +2 lies 0.60 eV higher. (+1/−1) lies 2.36 eV above the valence-band top and 0.97 eV below the conduction-band bottom. It takes more than one electron at once (negative U), and there the charge 0 lies 0.85 eV higher.", "Counting from the valence-band top, the study from r²SCAN+rVV10's energies, in the same gap, has (+3/+1) at 1.94 eV; (+1/−1) at 2.29 eV.", "At a charge of +3, it has 4 O at 2.14 to 2.53 Å. At a charge of +1, it has 4 O at 2.23 to 2.47 Å, and one Bi atom has moved 1.2 Å away from it. At a charge of −1, it has 2 O at 2.24 to 2.30 Å, and one O atom has moved 1.4 Å off its site."], "on_the_method": {"known_error": "This sort of defect wasn't checked systematically, but donors' levels deeper than 0.1 eV were 0.3 eV from measured ones on average, and anion vacancies' 0.5 eV."}}, "run_times": {"this_property": ["Our DFT code, r²SCAN single point, 2 runs (19 atoms): 6 s (54 k-points) and 16 s (162 k-points) on 4 vCPUs (Intel Xeon 6975P-C).", "Our DFT code, r²SCAN single point with band energies, 3 runs (19 atoms): from 12 s (54 k-points, bands at 40 k-points) to 15 s (54 k-points, bands at 47 k-points) on 4 vCPUs, summing to 39 s.", "Our DFT code, HSE06 single point with band energies (19 atoms, 54 k-points, bands at 3 k-points): 2.0 min on 16 vCPUs (AMD EPYC).", "Our DFT code, r²SCAN DFPT Γ-point phonons, permittivity and Born charges with their ground state (19 atoms, 4×4×4 k-mesh, further k-points of its own for the field's response): 67 s on 16 vCPUs (AMD EPYC).", "pydefect, finite-size charge corrections, 26 runs: 2 to 4 s each on 4 vCPUs (AMD EPYC), summing to 71 s.", "Its runs, timed or not, include those on the perfect crystal, and the semilocal search for the defect's structures."]}}